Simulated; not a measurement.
{"formula": "C16H10O2S", "space_group": "P-1", "property": "band gap under pressure", "method": {"name": "r²SCAN+rVV10, from cells of slightly less and more volume with the shape and atoms relaxed, at 0 K", "program": "dft", "known_error": "In our tests of r²SCAN on nine mostly stiff crystals without moments, the gap's dE/d ln V was on average 1.0 eV from the measured one and its dE/dP 7 meV per GPa, though a soft crystal's error per GPa can be many times that."}, "notes": ["Its molecules, chains or layers are only weakly bound to one another, so the modulus, and any slope per GPa, is rough."], "caution": "Some of these results are doubtful; see the notes after them.", "structure": {"cell": {"a": 7.609, "b": 8.244, "c": 9.839, "alpha": 74.84, "beta": 91.44, "gamma": 86.02}, "sites": [["C", "2i", 0.0124, 0.3021, 0.1271], ["C", "2i", 0.0782, 0.2292, 0.9109], ["C", "2i", 0.1003, 0.7477, 0.1301], ["C", "2i", 0.1341, 0.2539, 0.0391], ["C", "2i", 0.1539, 0.3151, 0.5319], ["C", "2i", 0.1657, 0.6738, 0.9153], ["C", "2i", 0.1811, 0.16, 0.5027], ["C", "2i", 0.2229, 0.6976, 0.044], ["C", "2i", 0.2575, 0.4446, 0.4702], ["C", "2i", 0.3119, 0.1332, 0.4123], ["C", "2i", 0.3316, 0.9697, 0.3785], ["C", "2i", 0.3881, 0.4198, 0.3796], ["C", "2i", 0.4161, 0.9187, 0.7746], ["C", "2i", 0.4185, 0.2641, 0.35], ["C", "2i", 0.4423, 0.7675, 0.7429], ["C", "2i", 0.4777, 0.9437, 0.2792], ["H", "2i", 0.0544, 0.3241, 0.2263], ["H", "2i", 0.0525, 0.3353, 0.6022], ["H", "2i", 0.1015, 0.0576, 0.549], ["H", "2i", 0.1464, 0.767, 0.2295], ["H", "2i", 0.1755, 0.1952, 0.8423], ["H", "2i", 0.2735, 0.2378, 0.0696], ["H", "2i", 0.2384, 0.5671, 0.4913], ["H", "2i", 0.3134, 0.9397, 0.8436], ["H", "2i", 0.3616, 0.6782, 0.0764], ["H", "2i", 0.464, 0.525, 0.3327], ["O", "2i", 0.2359, 0.8572, 0.4246], ["O", "2i", 0.4982, 0.8075, 0.2504], ["S", "2i", 0.3162, 0.598, 0.8077]], "relaxed_in": "r²SCAN+rVV10", "starting_structure": "a measured one from the Crystallography Open Database"}, "values": {"gap_slope_with_pressure_meV_per_GPa": -69.2, "gap_slope_with_log_volume_eV": 0.91, "least_direct_gap_slope_with_log_volume_eV": 0.93, "hydrostatic_bulk_modulus_GPa": 13.1}, "ground_state": {"method": "r²SCAN+rVV10", "program": "dft", "energy_above_hull_meV_per_atom": 233, "band_gap_eV": 1.67, "magnetic_order": "none"}, "notes_on_the_results": {"notes": ["With 2% less and more volume (steps of 0.02 in ln V), and the shape and atoms relaxed, the pressure changes by +0.28 and −0.24 GPa, which is a bulk modulus of 13.1 GPa. Each 1% of volume changes a by 0.22%, b by 0.30% and c by 0.37%, and the angles too.", "The r²SCAN+rVV10 gap changes by −20 meV when squeezed and by +16 meV when stretched, so dE/d ln V is 0.91 eV and dE/dP is −69.2 meV per GPa.", "The least direct gap changes by −19 meV when squeezed and by +18 meV when stretched, so its dE/d ln V is 0.93 eV and its dE/dP is −71.1 meV per GPa.", "A slope of under 1 eV in the volume is within the method's error, so even its sign is unsure.", "The remaining notes are on the crystal's structure and ground state.", "Its volume ends 7% smaller than in the measured structure from which it began. The calculation leaves out thermal and zero-point expansion.", "In our tests on crystals of molecules, so narrow a gap in r²SCAN+rVV10 was typically 25 to 40% narrower than HSE06's, which may itself be too narrow."]}, "run_times": {"this_property": ["r²SCAN+rVV10 relaxation in a fixed cell, 11 runs (58 atoms, 72 k-points): from 29 s (1 step) to 2.8 min (8 steps) on 16 vCPUs, summing to 18 min.", "r²SCAN+rVV10 single point with band energies, 3 runs (58 atoms, 18 k-points): from 18 s (bands at 57 k-points) to 18 s (bands at 58 k-points) on 16 vCPUs (Intel Xeon), summing to 54 s.", "Together these used 5.0 vCPU-hours."]}}